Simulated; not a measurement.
{"formula": "C10H8ClMnN3O2", "space_group": "P-1", "property": "surface energy and band edges", "of": {"face": "(1 0 0)", "termination": "2 H, with H at 0.24 Å beneath it as cut"}, "method": {"name": "r²SCAN+rVV10 on a slab, with HSE06 for the band edges that are marked so", "program": "dft", "known_error": "Magnets with a gap are untested, and on ten faces of other crystals ionisation energies were on average 0.8 eV too low in r²SCAN and 0.4 eV off in HSE06, and up to 1.7 and 1.1 too low."}, "notes": ["The slab was started in the crystal's magnetic order, and no other was tried at the face.", "Layers, chains or molecules can stay where the learned potential left them, with forces under the limit, so the outer atoms' moves are unsure.", "The moments are sizes, for each element's outermost atoms, however deep those lie. Each is within a sphere whose radius is about 0.4 of its atom's shortest bond, so a change in that bond at the face changes the value by that alone.", "The cut breaks no bond between nearest neighbours.", "The slab's atoms weren't shaken in DFT, so any distortion that orders the orbitals at the face may have been missed. In our tests with a U on six faces whose ions have a choice of orbitals, shaking lowered two surface energies, by 12 and 23%.", "The slab is bare and stoichiometric. A learned potential (PET-OMat) chose its cut and starting positions, from which r²SCAN+rVV10 relaxed it, with its middle held. A reconstruction may have been missed.", "The remaining notes are on the crystal's structure and ground state.", "Without a U, the gap in r²SCAN+rVV10 of a compound with moments on an open d shell can be several times too narrow.", "r²SCAN+rVV10 can choose the wrong magnetic order, or give one to a crystal that really has none."], "values": {"surface_energy_J_per_m2": 0.12, "ionisation_energy_eV": 4.49, "electron_affinity_eV": 2.55, "ionisation_energy_hse06_eV": 5.63, "electron_affinity_hse06_eV": 2.18, "gap_at_face_eV": 1.94, "tensile_surface_stress_averaged_over_directions_N_per_m": 0.0, "outer_atoms_move_out_from_slab_middle_A": {"H": 0.02}, "moment_within_spheres_of_topmost_atoms_μB": {"Mn": 4.2}, "their_moment_within_spheres_in_the_crystal_μB": {"Mn": 4.2}}, "structure": {"cell": {"a": 7.767, "b": 8.437, "c": 9.013, "alpha": 91.5, "beta": 103.46, "gamma": 109.88}, "sites": [["Mn", "2i", 0.057, 0.1976, 0.118], ["C", "2i", 0.0596, 0.2264, 0.4605], ["C", "2i", 0.092, 0.7184, 0.6183], ["C", "2i", 0.1057, 0.2237, 0.6188], ["C", "2i", 0.22, 0.6639, 0.5637], ["C", "2i", 0.2297, 0.4774, 0.0249], ["C", "2i", 0.2566, 0.175, 0.6858], ["C", "2i", 0.2995, 0.1327, 0.4363], ["C", "2i", 0.3306, 0.6287, 0.6929], ["C", "2i", 0.3388, 0.6431, 0.9725], ["C", "2i", 0.357, 0.1303, 0.5935], ["O", "2i", 0.0826, 0.371, 0.9368], ["O", "2i", 0.297, 0.4525, 0.1599], ["N", "2i", 0.1231, 0.7163, 0.7708], ["N", "2i", 0.1541, 0.1791, 0.3701], ["N", "2i", 0.2686, 0.6623, 0.8139], ["H", "2i", 0.0276, 0.2614, 0.6892], ["H", "2i", 0.23, 0.6494, 0.447], ["H", "2i", 0.2928, 0.1694, 0.8086], ["H", "2i", 0.3369, 0.7484, 0.0446], ["H", "2i", 0.37, 0.096, 0.3583], ["H", "2i", 0.4476, 0.5836, 0.7098], ["H", "2i", 0.4767, 0.0929, 0.6423], ["H", "2i", 0.4859, 0.6533, 0.9893], ["Cl", "2i", 0.2379, 0.0241, 0.055]], "relaxed_in": "r²SCAN+rVV10", "starting_structure": "a measured one from the Crystallography Open Database", "slab": {"atoms": 150, "thickness_A": 21.2, "surface_cell": {"a": 8.44, "b": 9.01, "gamma": 91.5}}}, "ground_state": {"method": "r²SCAN+rVV10", "program": "dft", "energy_above_hull_meV_per_atom": 226, "magnetic_order": "antiferromagnetic"}, "notes_on_the_results": {"notes": ["The remaining notes are on the crystal's structure and ground state.", "Its volume ends 6% smaller than in the measured structure from which it began. The calculation leaves out thermal and zero-point expansion."]}, "run_times": {"this_property": ["The learned potential PET-OMat, first guess at the structure, which DFT may not use (50 atoms): 25 s on 4 vCPUs (AMD EPYC).", "The learned potential PET-OMat, screening and relaxations of candidate slabs, 5 runs: from 8 s (at most 96 atoms) to 36 min (at most 200 atoms, 14 faces) on 16 vCPUs (AMD EPYC), summing to 52 min.", "r²SCAN+rVV10 relaxation in a fixed cell, 6 runs (spin-polarised, cell with vacuum): from 2.4 min (150 atoms, 4 k-points, 9 steps) to 9.8 min (300 atoms, 2 k-points, 13 steps) on 16 vCPUs (AMD EPYC), summing to 39 min.", "r²SCAN+rVV10 single point, 10 runs (spin-polarised): from 22 s (50 atoms, 24 k-points) to 4.2 min (300 atoms, 3 k-points, cell with vacuum) on 16 vCPUs (AMD EPYC), summing to 14 min.", "r²SCAN+rVV10 single point with band energies, 3 runs (spin-polarised): from 23 s (50 atoms, 18 k-points, bands at 1 k-point) to 8.4 min (300 atoms, 3 k-points, bands at 10 k-points, cell with vacuum) on 16 vCPUs (AMD EPYC), summing to 12 min.", "HSE06 single point with band energies (50 atoms, 18 k-points, bands at 3 k-points, spin-polarised): 77 s on 32 vCPUs (AMD EPYC).", "HSE06 single point (100 atoms, 4 k-points, spin-polarised, cell with vacuum): 3.4 min on 16 vCPUs (AMD EPYC).", "Together these used 33 vCPU-hours.", "These runs were for 4 cuts of its faces together."]}}